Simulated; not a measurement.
{"formula": "Fe4Ni3Si", "space_group": "Immm", "property": "magnetic ground state among collinear orders", "method": {"name": "r²SCAN", "program": "dft", "known_error": "On metals of V to Ni other than oxides and halides in our tests, it told rightly whether a magnet has a net moment or is an antiferromagnet in 82 of 96, made strong magnets' net moments 14% too large on average, and gave moments to 13 of 22 that have no magnetic order. Its competing phases and elements may have used any of our builds. Put on one zero, their energies agreed within 0.13 meV per atom in nine of ten, but about one magnetic run in fifty ended in another state."}, "notes": ["The moments are spins alone, and a site's is that within a sphere whose radius is about 0.4 of its atom's shortest bond.", "A label such as Fe1 counts that element's sites, in the structure's order.", "Moments that are too large can reverse the polarisation's sign, as they do in iron.", "r²SCAN puts the magnetic metals Cr, Fe and Co too low in energy beside many of their compounds, so one that has been made can seem unstable, most of all where that element is among its competing phases.", "In our tests r²SCAN made most magnetic metals' net moments too large, a few by over half. A weak moment can be several times too large, and even a large one may not be real."], "caution": "Some of these results are doubtful; see the notes after them.", "structure": {"cell": {"a": 3.69, "b": 3.318, "c": 14.836}, "sites": [["Fe", "4i", 0, 0, 0.2495], ["Fe", "4j", 0.5, 0, 0.3762], ["Ni", "2a", 0, 0, 0], ["Ni", "4j", 0.5, 0, 0.1178], ["Si", "2c", 0.5, 0.5, 0]], "relaxed_in": "r²SCAN", "starting_structure": "a calculated one from the Alexandria database"}, "values": {"magnetic_order": "ferromagnetic", "kind_of_order_is_decided_in_this_method": true, "net_moment_μB_per_formula_unit": 12.99, "magnetisation_T": 1.67, "site_moments_μB": {"Fe1": 2.94, "Fe2": 2.94, "Ni1": 0.58, "Ni2": 0.64, "Si": -0.05}, "spin_polarisation_at_fermi_level_percent": -48, "list_of_orders": [{"order": "parallel spins", "energy_meV_per_magnetic_atom": 0}, {"order": "spins opposed in none of the Fe1–Fe1 pairs at 2.48 Å and 1/3 of the Fe2–Fe2 pairs at 3.68 Å", "energy_meV_per_magnetic_atom": 12.9}, {"order": "spins opposed in 1/4 of the Fe1–Fe1 pairs at 2.48 Å and half of the Fe2–Fe2 pairs at 3.68 Å", "energy_meV_per_magnetic_atom": 94}, {"order": "spins opposed in all of the Fe1–Fe1 pairs at 2.48 Å and 1/3 of the Fe2–Fe2 pairs at 3.68 Å", "energy_meV_per_magnetic_atom": 153}]}, "ground_state": {"method": "r²SCAN", "program": "dft", "energy_above_hull_meV_per_atom": 74}, "notes_on_the_results": {"notes": ["By their coarse meshes of k-points, the list's energies can be several meV off.", "The polarisation is averaged over about 0.1 eV, and is negative since it favours the minority spin.", "This is the lowest state found from 28 collinear starts. The list's distances and energies, per Fe or Ni atom, are from rougher runs with fewer k-points, on the structure relaxed from parallel spins. With the two compared states relaxed and with the full k-points, the best other state lies 10.9 meV per Fe or Ni atom higher. The list leaves out further states, from +98 up."]}}